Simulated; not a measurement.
{"formula": "C17H13NOS2", "space_group": "P-1", "property": "refractive index and optical absorption", "method": {"name": "r²SCAN+rVV10 by independent particles, moved to HSE06's gap, without excitons, local fields, phonons or spin–orbit coupling", "program": "dft", "known_error": "In our tests on three crystals of molecules or rare-gas atoms the refractive index was 6 to 9% too high, partly because their relaxed cells are denser than the measured ones."}, "notes": ["Local fields, which are strong in a molecule or a molecular ion, would lower the index most along its bonds, and can halve the birefringence, though they hardly changed a carbonate's.", "The onsets rest on HSE06's gap, which is too narrow in such crystals, and leave out excitons, which lower a real edge and so take back much of that error, or reverse it. In our two tests, that gap lay 0.3 and 0.4 eV above the measured edge of absorption.", "Coordinates of k are in the reciprocal axes of the conventional cell."], "caution": "The crystal's structure or ground state is in some doubt; see the notes after the results.", "structure": {"cell": {"a": 6.054, "b": 10.504, "c": 11.524, "alpha": 83.89, "beta": 77.44, "gamma": 74.29}, "sites": [["C", "2i", -0.0061, 0.3665, 0.1467], ["C", "2i", 0.0664, 0.7426, 0.0137], ["C", "2i", 0.0698, 0.2447, 0.4107], ["C", "2i", 0.0952, 0.5792, 0.7315], ["C", "2i", 0.1411, 0.696, 0.8995], ["C", "2i", 0.1451, 0.2725, 0.9177], ["C", "2i", 0.2049, 0.3826, 0.0772], ["C", "2i", 0.2091, 0.4366, 0.3766], ["C", "2i", 0.2348, 0.217, 0.4927], ["C", "2i", 0.2589, 0.1075, 0.567], ["C", "2i", 0.2802, 0.3355, 0.9633], ["C", "2i", 0.2895, 0.913, 0.2478], ["C", "2i", 0.3449, 0.0068, 0.1596], ["C", "2i", 0.3524, 0.971, 0.7439], ["C", "2i", 0.4023, 0.0688, 0.6562], ["C", "2i", 0.4136, 0.8755, 0.3391], ["C", "2i", 0.4763, 0.9352, 0.8353], ["H", "2i", 0.123, 0.4718, 0.7364], ["H", "2i", 0.1728, 0.7907, 0.0495], ["H", "2i", 0.1496, 0.0426, 0.5602], ["H", "2i", 0.1469, 0.8694, 0.2464], ["H", "2i", 0.2037, 0.2363, 0.8288], ["H", "2i", 0.2593, 0.6039, 0.6904], ["H", "2i", 0.2149, 0.9247, 0.739], ["H", "2i", 0.306, 0.7071, 0.8452], ["H", "2i", 0.2478, 0.0369, 0.0882], ["H", "2i", 0.308, 0.4342, 0.1116], ["H", "2i", 0.3601, 0.8059, 0.4086], ["H", "2i", 0.4431, 0.3498, 0.9089], ["H", "2i", 0.4358, 0.8613, 0.9036], ["O", "2i", 0.0522, 0.8246, 0.6042], ["N", "2i", 0.0662, 0.3683, 0.3501], ["S", "2i", 0.242, 0.5829, 0.3205], ["S", "2i", 0.3661, 0.3477, 0.482]], "relaxed_in": "r²SCAN+rVV10", "starting_structure": "a measured one from the Crystallography Open Database"}, "values": {"refractive_index_at_long_wavelengths": 2.0, "electronic_permittivity": 4.0, "refractive_index_at_589_nm": 2.21, "refractive_index_at_589_nm_by_polarisation": {"at 55° from c": 1.75, "at 33° from a": 2.12, "at 46° from c": 2.68}, "birefringence_at_long_wavelengths": 0.553, "birefringence_at_589_nm": 0.931, "abbe_number": null, "onset_of_direct_absorption_at_1_per_μm_eV": 2.63, "onset_above_band_gap_eV": 0.14, "onset_of_direct_absorption_at_10_per_μm_eV": 2.65, "direct_absorption_at_589_nm_per_μm": 0, "efficiency_of_an_ideal_solar_cell_0.5_μm_thick_by_direct_absorption_percent": 9.4}, "ground_state": {"method": "r²SCAN+rVV10", "program": "dft", "energy_above_hull_meV_per_atom": 191, "magnetic_order": "none"}, "notes_on_the_results": {"notes": ["Every transition is moved up by 0.61 eV, which makes the least direct gap 2.63 eV, as in HSE06. The band gap in HSE06 is 2.50 eV, and without phonons nothing is absorbed between the two.", "The transition across r²SCAN+rVV10's least direct gap, at a point near k = (0.05, 0.25, −0.45), is weak: its Kane energy 2|p|²/m is 0.35 eV, as a mean over polarisations. The first transition at that point whose mean Kane energy is 1 eV or more lies 0.29 eV higher. But absorption is strong just above that gap, so the transition across the least direct gap doesn't describe the edge.", "Some polarisation reaches 1 per μm at 2.63 eV, and at 3.68 eV all of them do, a spread of 1.05 eV. The first polarisation lies at 51° from b and the last at 48° from a, 62° apart.", "Up to 10 eV, the mean ε₂, smoothed by 0.1 eV, has peaks of 5.1 at 2.9 eV, 1.6 at 3.9 eV, 5.9 at 5.9 eV and 1.9 at 8.4 eV.", "The mean index rises by 0.4506 from 656 to 486 nm, for an Abbe number of 2.7, which doesn't count, since the crystal absorbs at or near those wavelengths.", "Sunlight (AM1.5G) offers 6.3 mA/cm² above the band gap of 2.50 eV, of which a film 500 nm thick on a mirror, with no reflection at its front, absorbs 4.7 by direct transitions. With only the radiative loss of a perfect absorber with that gap, a film's efficiency would be 9.4%.", "The remaining notes are on the crystal's structure and ground state.", "Its volume ends 7% smaller than in the measured structure from which it began. The calculation leaves out thermal and zero-point expansion.", "In our tests on crystals of molecules, so narrow a gap in r²SCAN+rVV10 was typically 25 to 40% narrower than HSE06's, which may itself be too narrow."]}, "run_times": {"this_property": ["HSE06 single point with band energies (68 atoms, 16 k-points, bands at 6 k-points): 44 s on 32 vCPUs (Intel Xeon).", "r²SCAN+rVV10 single point with independent-particle optics (68 atoms, 32 k-points, 270 bands, k·p interpolation between the k-points): 1.9 min on 16 vCPUs (Intel Xeon).", "r²SCAN+rVV10 single point with independent-particle optics (68 atoms, 32 k-points, 1 k-point for the optics, 88 empty bands): 63 s on 16 vCPUs (Intel Xeon).", "Together these used 70 vCPU-minutes."]}}